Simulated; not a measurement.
{"formula": "Ca3ScSn12", "space_group": "P4/mmm", "property": "Bader charges", "method": {"name": "r²SCAN, with Bader's analysis of the density", "program": "our DFT code", "known_error": "In our tests on over 100 crystals, our DFT code's and VASP's mean charges of an element differed by 0.01 e in the median, and by about 0.3 e at most, in perchlorates, where our DFT code's match a calculation with all the electrons."}, "notes": ["Sites are numbered by element in the order of the structure's list, and are given only where an element's atoms differ by 0.05 e or more.", "A Bader charge is not an oxidation state: in a salt it's usually smaller, and in an alloy it also counts how the atoms share the space.", "Our own script averages the atoms' charges, and gives any maximum of the density on a bond between two like atoms of a non-metal or metalloid to those atoms.", "Electrons between the atoms, as in an electride, count as an atom's unless the density has a maximum there.", "The values leave out spin–orbit coupling.", "The remaining notes are on the crystal's structure and ground state.", "r²SCAN puts grey tin, the reference for Sn, about 0.1 eV per atom too far below white tin, the metal (against the real difference in Mehl et al., arXiv:2010.07168). So a metal's formation energy can be about 0.1 eV too high for each Sn atom, as our fit to measured intermetallics also finds, with a wide scatter. That changes its energy above the hull only where elemental Sn is a competing phase."], "values": {"mean_charges_e": {"Ca": 1.33, "Sc": 1.44, "Sn": -0.45}, "charges_of_unlike_sites_e": {"Sn1": -0.44, "Sn2": -0.42, "Sn3": -0.46, "Sn4": -0.44, "Sn5": -0.48}, "mean_basin_volumes_Å3": {"Ca": 14.4, "Sc": 13.6, "Sn": 29.9}}, "structure": {"cell": {"a": 4.714, "c": 18.718}, "sites": [["Ca", "1a", 0, 0, 0], ["Ca", "2g", 0, 0, 0.2551], ["Sc", "1b", 0, 0, 0.5], ["Sn", "1c", 0.5, 0.5, 0], ["Sn", "1d", 0.5, 0.5, 0.5], ["Sn", "2h", 0.5, 0.5, 0.2527], ["Sn", "4i", 0, 0.5, 0.1268], ["Sn", "4i", 0, 0.5, 0.3817]], "relaxed_in": "r²SCAN", "starting_structure": "a calculated one from the Alexandria database"}, "ground_state": {"method": "r²SCAN", "program": "our DFT code", "energy_above_hull_meV_per_atom": 71, "magnetic_order": "none"}, "run_times": {"this_property": ["Our DFT code, r²SCAN single point with Bader charges (16 atoms, 512 k-points): 22 s on 16 vCPUs (AMD EPYC)."]}}